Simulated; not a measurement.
{"formula": "MnSnRuO6", "space_group": "P4_2nm", "property": "Mössbauer parameters", "of": {"nucleus": "99Ru"}, "method": {"name": "r²SCAN", "program": "dft", "known_error": "In our tests its isomer shifts missed 11 measured ones by 0.06 mm/s on average, of a range of 1.9."}, "notes": ["The parameters are for atoms at rest. Velocities are for the γ ray of 89.4 keV. They are calculated without the U, on the structure and in the magnetic order that r²SCAN+U gave. The coupling is eQVzz, for the excited level's tabulated quadrupole moment Q of +231 mb (Stone, IAEA, INDC(NDS)-0833, 2021).", "The hyperfine field rests on the calculated magnetic order, leaves out its orbital and dipolar parts, which can be as large, and isn't given as a value. In our tests on two oxides, with parallel spins, it was 0.9 and 2.9 times the measured one.", "The isomer shift is against Ru metal, from the density at the nucleus by a straight line that is fitted to the measured shifts of 11 sites. Four of those are complex ions, which we calculated in salts of our own choice. We haven't compared this nucleus's calculated couplings with measured ones.", "Spin–orbit coupling is left out, which can move the gradients at and beside Sn. In our tests it moved some heavy elements' by next to nothing, and Bi's in Bi₂Se₃ by over half.", "The gradients are those of the magnetic state, whose order, uneven filling of the orbitals or slight distortion can give a site a gradient or an asymmetry that the structure's symmetry forbids.", "The gradient at Ru depends on how its open d shell is filled, which spin–orbit coupling, left out here, can change. In our tests on four salts of Fe with nearly degenerate d orbitals, the splittings were mostly 1.6 to 3 times too large.", "The remaining notes are on the crystal's structure and ground state.", "The magnetic orders were compared without spin–orbit coupling, which is strong on Ru, and can change which is lowest.", "r²SCAN+U can choose the wrong magnetic order, or give one to a crystal that really has none."], "caution": "The crystal's structure or ground state is in some doubt; see the notes after the results.", "values": {"sites": {"Ru": {"isomer_shift_mm_per_s": -0.21, "quadrupole_coupling_mm_per_s": 1.28, "Vzz_1e21_V_per_m2": 16.5, "asymmetry": 0.02, "Vzz_axis": "at right angles to c (towards a neighbouring O)", "contact_hyperfine_field_T": null}}}, "structure": {"cell": {"a": 4.574, "c": 9.219}, "sites": [["Mn", "2a", 0, 0, 0], ["Sn", "2a", 0, 0, 0.3329], ["Ru", "2a", 0, 0, 0.6663], ["O", "4c", 0.1839, 0.1839, 0.8387], ["O", "4c", 0.2007, 0.2007, 0.5031], ["O", "4c", 0.1961, 0.1961, 0.1583]], "relaxed_in": "r²SCAN+U (U = 1.7 eV on Mn)", "starting_structure": "a calculated one from the Alexandria database"}, "ground_state": {"method": "r²SCAN+U", "program": "dft", "energy_above_hull_meV_per_atom": 46, "magnetic_order": "ferrimagnetic"}, "notes_on_the_results": {"notes": ["At Ru the calculation gives a contact hyperfine field of +40.0 T, counted as positive along the crystal's net spin moment.", "By Löwdin's projections, Ru's d orbitals hold 6.14 electrons, and dxy + dx²−y² − (dxz + dyz)/2 − dz² is +0.53, with z along the axis of Vzz. These counts move charge from anions to cations, so they compare only between sites with like neighbours, and to about 0.03 electron. A positive imbalance makes Vzz more positive, but uneven p orbitals, which aren't counted, often outweigh it.", "The remaining notes are on the crystal's structure and ground state.", "The electrons with a U may settle in several states, and this is the lowest that a search found in this cell.", "The crystal has moments on Ru, which has no U, and in our tests on such compounds so narrow a gap in r²SCAN+U was typically a seventh of HSE06's."]}, "run_times": {"this_property": ["r²SCAN single point, 3 runs (18 atoms, spin-polarised): from 41 s (75 k-points) to 94 s (192 k-points) on 4 vCPUs (AMD EPYC), summing to 3.0 min.", "r²SCAN single point with electric field gradients (18 atoms, 192 k-points, spin-polarised): 84 s on 4 vCPUs (AMD EPYC).", "Together these used 18 vCPU-minutes."]}}